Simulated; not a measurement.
{"formula": "BaLaAuTe2S", "space_group": "Cmcm", "property": "surface energy and band edges", "of": {"face": "(0 1 1)", "termination": "Au, with Te at 0.56 Å beneath it as cut"}, "method": {"name": "r²SCAN+rVV10 on a slab, with HSE06 for the band edges that are marked so", "program": "dft", "known_error": "In our tests on ten faces, ionisation energies were on average 0.4 eV off in HSE06 and 0.8 in r²SCAN, and up to 1.1 and 1.7 too low (MgO), and seven faces' affinities 0.3 and 0.4 eV off on average, and up to 0.9 and 1.2; the surface energy is untested."}, "notes": ["The band edges are the crystal's own, and leave out the face's states in the gap.", "The cut isn't flat, but goes round some atoms.", "The cut breaks 7.3 Ba–Te (3.57 to 3.61 Å), 2.4 Au–Te (2.76 Å) and 2.4 La–S (2.93 Å) bonds per nm², besides 4.9 La–Au (3.56 Å) contacts, for the two new faces together.", "The slab is bare and stoichiometric. A learned potential (PET-OMat) chose its cut and starting positions, from which r²SCAN+rVV10 relaxed it, with its middle held. A reconstruction may have been missed.", "The values leave out spin–orbit coupling.", "The remaining notes are on the crystal's structure and ground state.", "Without spin–orbit coupling, a narrow gap in r²SCAN+rVV10 of a compound of Sb, Te, Hg or Tl can be too wide as well as too narrow."], "structure": {"cell": {"a": 4.458, "b": 14.866, "c": 10.985}, "sites": [["Ba", "4c", 0, 0.2761, 0.25], ["La", "4a", 0, 0, 0], ["Au", "4c", 0, 0.5256, 0.25], ["Te", "8f", 0, 0.3507, 0.5624], ["S", "4c", 0, 0.931, 0.25]], "relaxed_in": "r²SCAN+rVV10", "starting_structure": "a calculated one from the Open Quantum Materials Database", "slab": {"atoms": 60, "thickness_A": 22.1, "surface_cell": {"a": 4.46, "b": 18.48, "gamma": 90.0}}}, "values": {"surface_energy_J_per_m2": 0.53, "ionisation_energy_eV": 5.23, "electron_affinity_eV": 4.13, "ionisation_energy_hse06_eV": 5.44, "electron_affinity_hse06_eV": 4.01, "gap_at_face_eV": 0.77, "filled_surface_states_above_valence_top_eV": 0.33, "tensile_surface_stress_averaged_over_directions_N_per_m": 0.5, "outer_atoms_move_out_from_slab_middle_A": {"Au": -0.53}}, "ground_state": {"method": "r²SCAN+rVV10", "program": "dft", "energy_above_hull_meV_per_atom": 52, "magnetic_order": "none"}, "run_times": {"this_property": ["The learned potential PET-OMat, first guess at the structure, which DFT may not use (12 atoms): 11 s on 4 vCPUs (AMD EPYC).", "The learned potential PET-OMat, screening and relaxations of candidate slabs, 3 runs (at most 128 atoms): from 69 s (1 face) to 7.0 min (13 faces) on 16 vCPUs (AMD EPYC), summing to 9.4 min.", "r²SCAN+rVV10 relaxation in a fixed cell, 6 runs (cell with vacuum): from 47 s (36 atoms, 4 k-points, 5 steps) to 3.3 min (72 atoms, 4 k-points, 8 steps) on 16 vCPUs, summing to 12 min.", "r²SCAN+rVV10 single point, 9 runs: from 17 s (36 atoms, 4 k-points, cell with vacuum) to 1.9 min (96 atoms, 6 k-points, cell with vacuum) on 16 vCPUs, summing to 6.8 min.", "r²SCAN+rVV10 single point, 2 runs (12 atoms): 19 s (48 k-points) and 36 s (112 k-points) on 4 vCPUs (Intel Xeon).", "r²SCAN+rVV10 single point with band energies, 3 runs (cell with vacuum): from 91 s (72 atoms, 6 k-points, bands at 12 k-points) to 2.4 min (96 atoms, 6 k-points, bands at 12 k-points) on 16 vCPUs (AMD EPYC), summing to 5.6 min.", "r²SCAN+rVV10 single point with band energies, 2 runs (12 atoms, bands at 1 k-point): 11 s (24 k-points) and 13 s (48 k-points) on 4 vCPUs (Intel Xeon).", "HSE06 single point with band energies (12 atoms, 48 k-points, bands at 1 k-point): 25 s on 16 vCPUs (AMD EPYC).", "HSE06 single point, 2 runs (4 k-points, cell with vacuum): 2.0 min (36 atoms) and 5.6 min (48 atoms) on 16 vCPUs (Intel Xeon).", "Together these used 11 vCPU-hours.", "These runs were for 3 cuts of its faces together."]}}